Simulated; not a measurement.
{"formula": "Sr2Au4Zn2Ga", "space_group": "I4/mmm", "property": "plasma frequency and Fermi velocity", "method": {"name": "r²SCAN", "program": "The DFT code and BoltzTraP2 26.3.1", "known_error": "In our tests on 28 metals, its plasma frequencies missed the measured ones by 13% in the median and were mostly too high, most of all in the magnets Fe and FeSn, at 1.7 and 2.6 times the measured."}, "notes": ["BoltzTraP2 interpolated the bands from 641 irreducible k-points. The sums over the Fermi surface are at 300 K, without spin–orbit coupling. The plasma frequency is Drude's, unscreened. All electrons are taken to have one mean free path λ, which isn't calculated. Correlations that make electrons heavier are left out."], "values": {"plasma_frequency_eV": 5.94, "rms_fermi_velocity_1e5_m_per_s": 9.24, "resistivity_times_mean_free_path_1e-16_ohm_m2": 13.6, "lowest_plasma_frequency_eV": 5.89, "highest_plasma_frequency_eV": 5.96, "resistivity_times_mean_free_path_along_best_axis_1e-16_ohm_m2": 13.4, "resistivity_times_mean_free_path_along_worst_axis_1e-16_ohm_m2": 14.1}, "structure": {"cell": {"a": 6.873, "c": 8.409}, "sites": [["Sr", "4d", 0, 0.5, 0.25], ["Au", "8h", 0.2672, 0.2672, 0], ["Zn", "4e", 0, 0, 0.3297], ["Ga", "2a", 0, 0, 0]], "relaxed_in": "r²SCAN", "starting_structure": "a calculated one from the Alexandria database"}, "ground_state": {"method": "r²SCAN", "program": "dft", "energy_above_hull_meV_per_atom": 112, "magnetic_order": "none"}, "notes_on_the_results": {"notes": ["The plasma frequency is 5.96 eV in the ab plane and 5.89 along c, with a root mean square of 5.94. On their own k-mesh, these sums have 0.35 states per eV and atom at the Fermi level.", "The resistivity times λ is 13.4 × 10⁻¹⁶ Ω m² in the ab plane and 14.1 along c, with a harmonic mean of 13.6."]}, "run_times": {"this_property": ["r²SCAN single point with band energies, 2 runs (9 atoms, 6×6×6 k-mesh): 28 s (bands at 46 k-points) and 41 s (bands at 102 k-points) on 4 vCPUs (Intel Xeon).", "r²SCAN single point with band energies, 5 runs (9 atoms, 6×6×6 k-mesh): from 15 s (bands at 641 k-points) to 33 s (bands at 320 k-points) on 16 vCPUs, summing to 2.2 min.", "BoltzTraP2, band interpolation and Boltzmann transport, 4 runs (9 atoms, 7 bands): from 24 s (46 irreducible k-points) to 30 s (641 irreducible k-points) on 4 vCPUs (AMD EPYC), summing to 1.8 min.", "Together these used 47 vCPU-minutes."]}}